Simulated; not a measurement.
{"formula": "(NH4)2V(NH3)Cl5", "space_group": "Pnma", "property": "effective masses", "method": {"name": "r²SCAN+U+rVV10 without spin–orbit coupling or phonons, as the bare bands' conductivity masses, averaged over each edge's carriers at 300 K", "program": "The DFT code and BoltzTraP2 26.3.1"}, "notes": ["A carrier's mass is the harmonic mean over directions.", "The distance to the next band is the least at one k-point, among the states within 0.1 eV of the edge.", "The moments are held in their order, which a real crystal may have lost at 300 K. Another order, even of nearly the same energy, can halve or double a heavy mass.", "Values are capped at 50 mₑ. A heavier mass is only rough, and the interpolation's noise can make it far too light.", "These masses can depend strongly on the U, and with the same U two codes differed by a quarter in one of our tests. Real carriers in such a crystal may hop as small polarons, which are left out.", "Coordinates of k are in the reciprocal axes of the conventional cell.", "The remaining notes are on the crystal's structure and ground state.", "In our tests on oxides, the gap in r²SCAN with a U missed measured ones by 0.5 eV on average, and was about as often too wide as too narrow.", "r²SCAN+U+rVV10 can choose the wrong magnetic order, or give one to a crystal that really has none."], "caution": "Some of these results are doubtful; see the notes after them.", "values": {"electron_mass_mₑ": 6.5, "electron_masses_by_direction_mₑ": {"along a": 4.0, "along c": 4.8, "along b": "over 50"}, "electron_density_of_states_mass_mₑ": 6.0, "effective_density_of_conduction_states_at_300_K_per_cm3": 3.7e+20, "conduction_bottom_at": "zone-boundary point k = (0, 0.5, 0)", "distance_to_the_next_conduction_band_of_its_spin_eV": 0.0, "hole_mass_mₑ": "over 50", "hole_masses_by_direction_mₑ": {"along c": 39, "along a": 49, "along b": "over 50"}, "hole_density_of_states_mass_mₑ": 17, "effective_density_of_valence_states_at_300_K_per_cm3": 1.7e+21, "valence_top_at": "zone-boundary point k = (0, 0.5, 0)", "distance_to_the_next_valence_band_of_its_spin_eV": 0.0}, "structure": {"cell": {"a": 13.33, "b": 10.597, "c": 6.709}, "sites": [["V", "4c", 0.1098, 0.25, 0.1875], ["N", "4c", 0.4893, 0.25, 0.5169], ["N", "8d", 0.1376, 0.5029, 0.6645], ["H", "4c", 0.4213, 0.25, 0.4468], ["H", "8d", 0.0118, 0.6726, 0.1069], ["H", "8d", 0.0647, 0.5121, 0.7123], ["H", "8d", 0.1376, 0.5001, 0.5107], ["H", "8d", 0.1684, 0.0788, 0.7213], ["H", "8d", 0.1784, 0.5791, 0.7131], ["Cl", "4c", -0.001, 0.25, 0.459], ["Cl", "4c", 0.2148, 0.25, 0.9023], ["Cl", "4c", 0.254, 0.25, 0.3934], ["Cl", "8d", 0.1062, 0.0199, 0.1837]], "relaxed_in": "r²SCAN+U+rVV10 (U = 1 eV on V)", "starting_structure": "a calculated one from the Materials Project"}, "ground_state": {"method": "r²SCAN+U+rVV10", "program": "dft", "energy_above_hull_meV_per_atom": 0, "magnetic_order": "antiferromagnetic"}, "notes_on_the_results": {"notes": ["Electrons, whose edge lies at the zone-boundary point k = (0, 0.5, 0): 4.00 mₑ along a, 4.76 along c and over 2600 along b, with a harmonic mean of 6.51. Their density-of-states mass, with all bands and valleys, is 6.02 mₑ. At the edge's own wavevector, the next band of its spin lies 0.10 eV higher. Among the states within 0.1 eV of the edge, that vertical distance falls to zero.", "Holes, whose edge lies at the zone-boundary point k = (0, 0.5, 0): 38.8 mₑ along c, 49.3 along a and 2200 along b, with a harmonic mean of 65. Their density-of-states mass, with all bands and valleys, is 16.8 mₑ. At the edge's own wavevector, the next band of its spin lies 0.02 eV lower. Among the states within 0.1 eV of the edge, that vertical distance falls to zero.", "The gap of these bands, 1.59 eV, is well under HSE06's, 2.99, but HSE06 can overstate the gaps of such compounds, so either may be the nearer."], "on_the_method": {"known_error": "We have no test on magnets or on crystals of molecules or on bands as narrow as its electrons' and holes', whose masses depend strongly on the functional and the U, and whose real carriers often hop as small polarons."}}, "run_times": {"this_property": ["r²SCAN+U+rVV10 single point with band energies, 7 runs (80 atoms, 54 k-points, spin-polarised): from 84 s (bands at 18 k-points) to 6.7 min (bands at 160 k-points) on 16 vCPUs (Intel Xeon), summing to 29 min.", "BoltzTraP2, band interpolation and Boltzmann transport (80 atoms, 12 bands, 128 irreducible k-points): 3 s on 4 vCPUs (AMD EPYC).", "Together these used 7.8 vCPU-hours."]}}